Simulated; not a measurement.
{"formula": "MnGeO3", "space_group": "C2/c", "property": "surface energy and band edges", "of": {"face": "(0 0 1)", "termination": "O, with O at 0.22 Å and O at 0.32 Å beneath it as cut"}, "method": {"name": "r²SCAN+U (U = 1.7 eV on Mn) on a slab, with HSE06 for the band edges that are marked so", "program": "dft", "known_error": "Magnets with a gap are untested, and on ten faces of other crystals ionisation energies were on average 0.8 eV too low in r²SCAN and 0.4 eV off in HSE06, and up to 1.7 and 1.1 too low. No slab in those tests had a U."}, "notes": ["The cut parts groups that share a corner in the crystal, and leaves the bridging O on only one of them. Such a face may bond again in a way that wasn't found, and lie much lower.", "The slab was started in the crystal's magnetic order, and no other was tried at the face.", "The band edges are the crystal's own, and leave out the face's states in the gap.", "The moments are sizes, for each element's outermost atoms, however deep those lie. Each is within a sphere whose radius is about 0.4 of its atom's shortest bond, so a change in that bond at the face changes the value by that alone.", "The cut breaks 8.7 Mn–O (2.09 to 2.17 Å) and 4.3 Ge–O (1.80 Å) bonds per nm², for the two new faces together.", "With a U, the d or f electrons at a face may have several states, and no other was sought.", "The slab is bare and stoichiometric. A learned potential (PET-OMat) chose its cut and starting positions, from which r²SCAN+U relaxed it, with its middle held. A reconstruction may have been missed.", "The remaining notes are on the crystal's structure and ground state.", "In our tests on oxides of divalent Mn or Ni, the gap in r²SCAN with a U was mostly too narrow, by up to 1.8 eV.", "r²SCAN+U can choose the wrong magnetic order, or give one to a crystal that really has none."], "caution": "Some of these results are doubtful; see the notes after them.", "values": {"surface_energy_J_per_m2": 1.2, "ionisation_energy_eV": 5.86, "electron_affinity_eV": 4.21, "ionisation_energy_hse06_eV": 6.47, "electron_affinity_hse06_eV": 3.85, "gap_at_face_eV": 1.31, "filled_surface_states_above_valence_top_eV": 0.34, "tensile_surface_stress_averaged_over_directions_N_per_m": 2.3, "outer_atoms_move_out_from_slab_middle_A": {"O": -0.27}, "moment_within_spheres_of_topmost_atoms_μB": {"Mn": 4.06}, "their_moment_within_spheres_in_the_crystal_μB": {"Mn": 4.2}}, "structure": {"cell": {"a": 9.942, "b": 9.283, "c": 5.272, "beta": 101.61}, "sites": [["Mn", "4e", 0, 0.0955, 0.25], ["Mn", "4e", 0, 0.7239, 0.25], ["Ge", "8f", 0.2018, 0.4082, 0.2823], ["O", "8f", 0.1194, 0.0918, 0.6421], ["O", "8f", 0.1198, 0.2617, 0.1233], ["O", "8f", 0.1434, 0.4376, 0.5807]], "relaxed_in": "r²SCAN+U (U = 1.7 eV on Mn)", "starting_structure": "a calculated one from the Materials Project", "slab": {"atoms": 60, "thickness_A": 15.5, "surface_cell": {"a": 6.8, "b": 6.8, "gamma": 93.9}}}, "ground_state": {"method": "r²SCAN+U", "program": "dft", "energy_above_hull_meV_per_atom": 0, "magnetic_order": "antiferromagnetic"}, "notes_on_the_results": {"notes": ["Relaxing moves Ge atoms by up to 1.2 Å, so the values are of a face that has rearranged, and may no longer end as it was cut.", "The surface energy isn't converged with thickness, or else the two slabs' spins or orbitals are in different states: a thinner slab gives 1.3 J/m².", "The surface stress isn't converged with thickness: a thinner slab gives 1.7 N/m."]}, "run_times": {"this_property": ["The learned potential PET-OMat, first guess at the structure, which DFT may not use (20 atoms): 8 s on 4 vCPUs (Intel Xeon).", "The learned potential PET-OMat, screening and relaxations of candidate slabs, 4 runs: from 78 s (at most 96 atoms, 1 face) to 8.2 min (at most 96 atoms, 13 faces) on 16 vCPUs (AMD EPYC), summing to 19 min.", "r²SCAN+U relaxation in a fixed cell, 6 runs (spin-polarised, cell with vacuum): from 44 s (40 atoms, 12 k-points, 4 steps) to 2.3 min (100 atoms, 8 k-points, 3 steps) on 16 vCPUs (AMD EPYC), summing to 7.8 min.", "r²SCAN+U single point, 10 runs (spin-polarised): from 15 s (20 atoms, 72 k-points) to 99 s (100 atoms, 12 k-points, cell with vacuum) on 16 vCPUs (AMD EPYC), summing to 6.0 min.", "r²SCAN+U single point, 2 runs (20 atoms, spin-polarised): 25 s (45 k-points) and 42 s (48 k-points) on 4 vCPUs (AMD EPYC).", "r²SCAN+U single point with band energies, 3 runs (spin-polarised, cell with vacuum): from 93 s (60 atoms, 9 k-points, bands at 20 k-points) to 5.5 min (100 atoms, 12 k-points, bands at 22 k-points) on 16 vCPUs (AMD EPYC), summing to 9.2 min.", "r²SCAN+U single point with band energies (20 atoms, 36 k-points, bands at 1 k-point, spin-polarised): 25 s on 4 vCPUs (AMD EPYC).", "HSE06 single point with band energies (20 atoms, 36 k-points, bands at 1 k-point, spin-polarised): 59 s on 16 vCPUs (AMD EPYC).", "HSE06 single point, 3 runs (spin-polarised, cell with vacuum): from 63 s (40 atoms, 4 k-points) to 2.6 min (60 atoms, 6 k-points) on 16 vCPUs (AMD EPYC), summing to 5.4 min.", "Together these used 13 vCPU-hours.", "These runs were for 3 cuts of its faces together."]}}